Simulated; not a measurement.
{"formula": "La2CuAu3Ga4", "space_group": "P-4m2", "property": "electric field gradients and quadrupole couplings", "method": {"name": "r²SCAN", "program": "dft", "known_error": "These runs use's own PAW data, which differ from the ground state's."}, "notes": ["The gradients are for atoms at rest. Vzz is the tensor's principal value of largest size. A coupling is the size of eQVzz/h, for the isotope's tabulated quadrupole moment Q (Stone, IAEA, INDC(NDS)-0833, 2021). A site's number counts its element's sites in the structure's order.", "Spin–orbit coupling is left out, which can move the gradients at and beside Au. In our tests it moved some heavy elements' by next to nothing, and Bi's in Bi₂Se₃ by over half."], "caution": "Some of these results are doubtful; see the notes after them.", "structure": {"cell": {"a": 4.397, "c": 10.496}, "sites": [["La", "2g", 0, 0.5, 0.2458], ["Cu", "1a", 0, 0, 0], ["Au", "1b", 0.5, 0.5, 0], ["Au", "2g", 0, 0.5, 0.6333], ["Ga", "1c", 0.5, 0.5, 0.5], ["Ga", "1d", 0, 0, 0.5], ["Ga", "2g", 0, 0.5, 0.8762]], "relaxed_in": "r²SCAN", "starting_structure": "a calculated one from the Alexandria database"}, "values": {"sites": {"La": {"Vzz_1e21_V_per_m2": 5.96, "asymmetry": 0.07, "isotope": "139La", "quadrupole_coupling_size_MHz": 29.7, "highest_NQR_line_MHz": 6.36}, "Cu": {"Vzz_1e21_V_per_m2": -0.37, "asymmetry": 0.0, "isotope": "63Cu", "quadrupole_coupling_size_MHz": 1.97, "highest_NQR_line_MHz": 0.986}, "Au1": {"Vzz_1e21_V_per_m2": -2.82, "asymmetry": 0.0, "Vzz_axis": "along c", "isotope": "197Au", "quadrupole_coupling_size_MHz": 37.3, "highest_NQR_line_MHz": 18.7}, "Au2": {"Vzz_1e21_V_per_m2": 2.26, "asymmetry": 0.63, "Vzz_axis": "along c (towards a neighbouring Ga)", "isotope": "197Au", "quadrupole_coupling_size_MHz": 29.9, "highest_NQR_line_MHz": 15.9}, "Ga1": {"Vzz_1e21_V_per_m2": -3.85, "asymmetry": 0.0, "isotope": "69Ga", "quadrupole_coupling_size_MHz": 15.9, "highest_NQR_line_MHz": 7.96}, "Ga2": {"Vzz_1e21_V_per_m2": -4.03, "asymmetry": 0.0, "isotope": "69Ga", "quadrupole_coupling_size_MHz": 16.7, "highest_NQR_line_MHz": 8.34}, "Ga3": {"Vzz_1e21_V_per_m2": -1.13, "asymmetry": 0.75, "isotope": "69Ga", "quadrupole_coupling_size_MHz": 4.68, "highest_NQR_line_MHz": 2.55}}}, "ground_state": {"method": "r²SCAN", "program": "dft", "energy_above_hull_meV_per_atom": 13, "magnetic_order": "none"}, "notes_on_the_results": {"notes": ["By Löwdin's projections in the DFT code, Au1's d orbitals hold 9.55 electrons, and dxy + dx²−y² − (dxz + dyz)/2 − dz² is +0.01, with z along the axis of Vzz; Au2's d orbitals hold 9.51 electrons, and dxy + dx²−y² − (dxz + dyz)/2 − dz² is −0.01, with z along the axis of Vzz. These counts move charge from anions to cations, so they compare only between sites with like neighbours, and to about 0.03 electron. A positive imbalance makes Vzz more positive, but uneven p orbitals, which aren't counted, often outweigh it.", "The gradient at Au1 and Au2 is less sure than the known error says. Those of linear gold(I) were 11 to 38% too small, and those of square-planar gold(III) up to 1.9 mm/s off, most of all where the measured one is near zero.", "At La, Cu, Ga1, Ga2 and Ga3, a coarser mesh of k-points may change the gradient by up to a quarter, or by 0.04 × 10²¹ V/m² where it is small."]}, "run_times": {"this_property": ["r²SCAN single point with electric field gradients (10 atoms, 1,960 k-points): 2.2 min on 4 vCPUs (Intel Xeon).", "r²SCAN single point with electric field gradients on a coarser k-mesh as a check (10 atoms, 968 k-points): 82 s on 4 vCPUs (Intel Xeon).", "r²SCAN single point (10 atoms, 432 k-points): 55 s on 4 vCPUs (AMD EPYC).", "Together these used 18 vCPU-minutes."]}}